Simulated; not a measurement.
{"title": "On fluorinated α-Al₂O₃(0001), with 10.2 F per nm², AlCl₂(CH₃) hands one Cl to one Al atom, and leaves with one of the surface's halogen atoms", "sort": "barrier of a ligand exchange", "process": "A model of a step in thermal atomic layer etching. Materials and reagents are varied systematically, so this pair needn't be a known or workable etch.", "equation": "F* + AlCl₂(CH₃) → Cl* + AlFCl(CH₃)", "notation": "A star marks what is bound to the surface. Each gas is the one written molecule, though some would condense or form dimers, as those of Al and Ga do strongly.", "surface": "fluorinated α-Al₂O₃(0001), with 10.2 F per nm². The reacting atom is one of the top Al atoms, chosen for its bonds to F. It starts with 2 O and 2 F as neighbours, of which 1 F is terminal. Only paths that hand the ligand to that atom were searched.", "series": [{"series": "On fluorides and fluorinated surfaces, AlCl₂(CH₃) hands one Cl to a metal atom, and leaves with one of the surface's halogen atoms", "what_changes": "the surface", "here": "fluorinated α-Al₂O₃(0001), with 10.2 F per nm²"}, {"series": "On surfaces of Al₂O₃ that end in a halide, AlCl₂(CH₃) hands one Cl to a metal atom, and leaves with one of the surface's halogen atoms", "what_changes": "the face or the site", "here": "fluorinated α-Al₂O₃(0001), with 10.2 F per nm²"}, {"series": "On fluorinated α-Al₂O₃(0001), with 10.2 F per nm², a reagent hands one Cl to one Al atom, and leaves with one of the surface's halogen atoms", "what_changes": "the reagent", "here": "AlCl₂(CH₃)"}, {"series": "On fluorinated α-Al₂O₃(0001), with 10.2 F per nm², a compound of Al hands one Cl to one Al atom, and leaves with one of the surface's halogen atoms", "what_changes": "the ligands that stay", "here": "AlCl₂(CH₃)"}], "method": {"slab": "The slab was cut from the bulk crystal, with 4 Al–O₃–Al layers, of which the lowest is held. Some of the top layer's O were each exchanged for two F, at places that were sought with the learned potential PET-MAD and ranked in r²SCAN+rVV10. Its back has the same ending, which is held too. For this record DFT relaxed all but the 42 held atoms of the slab's 154 (Al₅₆O₇₀F₂₈), in a periodic cell of 12.58 by 12.58 Å at 120° (1.37 nm²) that is 27.5 Å high.", "dft": "Plane-wave PAW DFT, with a cutoff of 570 eV (around which the plane waves fade out), the Γ point alone, Gaussian smearing of 0.02 eV and a dipole correction. Each gas is one molecule in a box, at the same cutoff. Structures were converged on r²SCAN+rVV10's own forces, to 0.03 eV/Å unless a doubt says otherwise, by our optimiser, in which a learned potential only chooses the next point. Each energy is then a single point with a search for lower electronic states, magnetic ones included. The values in HSE06-D3(BJ), rev-vdW-DF2, RPBE and ωB97M-V are such single points on r²SCAN+rVV10's structures, and not those methods' own minima or saddles. RPBE has no dispersion term, so can put a state that dispersion binds, as it does a large adsorbed molecule, far too high.", "search": "Paths were searched with the potential PET-MAD (PET-MAD-S 1.6, learned from r²SCAN without spin), with D3(BJ) added. From 30 choices of reacting atoms it relaxed 281 poses with the bonds half made, tried to climb from 54 of them to saddles, and drove the bonds from 20 other starts, and found 37 paths, repeats included. The choices were of these sorts: Al goes to a terminal F of the same Al atom; Al goes to a terminal F that isn't bonded to that Al atom; Al goes to a bridging F of the same Al atom; Al goes to a bridging F that isn't bonded to that Al atom. 6 of the lowest paths were then tried in the DFT run that gave the path that was first chosen. Each saddle has a negative curvature in DFT, and was followed down on both sides. A lower path, or another reaction altogether, may exist. Any barrier between the gas and the path's start wasn't searched for in DFT. Where a path's products lie above its saddle, it was ranked mostly by their energy in the potential. The potential also searched for deeper bound states, from about 30 starts in which the ligand had already passed. In r²SCAN+rVV10, none had a rise to the products over 0.1 eV above the path's largest.", "zero_point_terms": "They are harmonic, from the vibrations of 12 atoms at and around the reacting bonds, with all the others held.", "warnings": "The optimiser's points go through the program's interface for dynamics, which can warn of a trajectory's energy whenever the search jumps to an unrelated structure. A real change of electronic state at a given structure shows against its single point, and is then listed as a doubt."}, "known_errors": ["This sort missed our check against the temperatures at which chlorosilanes begin to exchange Cl for F on fluoride powders, which tests only an order. Over 14 cases, the path's highest point over the free reagent in r²SCAN+rVV10 put 16 of 22 like pairs (73%) in the measured order, where the mark was 75% and chance gives 50%. No other reagent or sort of surface was tested. Si(CH₃)₄, which doesn't react, lay above SiCl₄ on 5 of the 5 fluorides that have both values, where the mark was 5 of 6. No single step's measured barrier was found.", "A search with twice the effort and another seed led DFT to a highest saddle or a product over 0.1 eV lower in 8 of 28 repeated cases (by up to 1.19 eV), and to another sort of outcome in 3. On bare oxides alone, it found a lower one in 4 of 7. A finer k-mesh changed 14 cases' energies by 0.003 eV on average (0.4% of their mean size), and by at most 0.01.", "Molecules and crystals passed our check of the changes between like cases, against measured or tabulated enthalpies, which include the vibrations that these energies lack. r²SCAN+rVV10's mean errors, with their shares of the enthalpies' mean size, were 0.17 eV (5%) for 19 sublimations of halides, 0.10 eV (9%) for 13 gaseous dimers and adducts, 0.31 eV (33%) for 9 gas reactions that each exchange two to four F for Cl (half of it from InF₃ alone) and 0.33 eV (35%) for 4 reactions that form gaseous acetylacetonates. In the first two groups its values mostly lie above the enthalpies. On r²SCAN+rVV10's structures the four shares were 4, 8, 50 and 52% in HSE06-D3(BJ); 11, 10, 39 and 46% in rev-vdW-DF2; 43, 42, 41 and 53% in RPBE; 4, 5, 35 and 24% in ωB97M-V.", "Energies are electronic ones, extrapolated to no smearing, with no zero-point, thermal or entropy terms and no spin–orbit coupling. They hold for this slab and coverage, and the slab's size wasn't varied for this case."], "reacting_bonds": {"site_and_mechanism": "Al goes to a terminal F of the same Al atom", "bonds_to_form": ["Cl156–Al144", "Al155–F153"], "bonds_to_break": ["Al155–Cl156"], "bonds_free_to_break_or_stay": ["F153–Al144"]}, "outcome": "One saddle was found on the path. The step's largest rise is from the path's end to the products apart. ", "values": [{"quantity": "barrier", "definition": "The energy of the saddle less that of the path's start.", "eV": {"r²SCAN+rVV10": 0.17, "HSE06-D3(BJ)": 0.21, "rev-vdW-DF2": 0.2, "RPBE": 0.31, "ωB97M-V": 0.14}, "agreement": "The slab's 4 methods with dispersion span 0.07 eV, or 41% of r²SCAN+rVV10's value.", "zero_point_term_to_add_eV": {"r²SCAN+rVV10": -0.01}}, {"quantity": "saddle's energy from the gas", "definition": "The energy of the saddle less that of the reactants apart. It's negative where the saddle lies below the gas's level.", "eV": {"r²SCAN+rVV10": -1.5, "HSE06-D3(BJ)": -1.48, "rev-vdW-DF2": -1.24, "RPBE": -0.35, "ωB97M-V": -1.51}, "agreement": "The slab's 4 methods with dispersion agree on the sign, and span 0.27 eV, or 18% of r²SCAN+rVV10's value. RPBE, without dispersion, has the same sign as r²SCAN+rVV10.", "zero_point_term_to_add_eV": {"r²SCAN+rVV10": 0.03}}, {"quantity": "reverse barrier", "definition": "The energy of the saddle less that of the path's end.", "eV": {"r²SCAN+rVV10": 0.48, "HSE06-D3(BJ)": 0.46, "rev-vdW-DF2": 0.39, "RPBE": 0.33, "ωB97M-V": 0.44}, "agreement": "The slab's 4 methods with dispersion span 0.09 eV, or 19% of r²SCAN+rVV10's value.", "zero_point_term_to_add_eV": {"r²SCAN+rVV10": -0.01}}, {"quantity": "largest rise", "definition": "Each method's own largest rise from one state to a later one, between the reactants and the products, among the states that it calculated. In r²SCAN+rVV10 it's from the path's end to the products apart.", "eV": {"r²SCAN+rVV10": 1.94, "HSE06-D3(BJ)": 1.86, "rev-vdW-DF2": 1.58, "RPBE": 0.71, "ωB97M-V": 1.88}, "agreement": "The slab's 4 methods with dispersion span 0.36 eV, or 19% of r²SCAN+rVV10's value.", "zero_point_term_to_add_eV": {"r²SCAN+rVV10": -0.04}}, {"quantity": "adsorption energy", "definition": "The energy of the path's start less that of the reactants apart. It's negative where the gas binds. That state is a chemically bound adduct, with Al155–F153 formed. Only places near the reacting sites were searched.", "eV": {"r²SCAN+rVV10": -1.67, "HSE06-D3(BJ)": -1.69, "rev-vdW-DF2": -1.44, "RPBE": -0.66, "ωB97M-V": -1.65}, "agreement": "The slab's 4 methods with dispersion agree on the sign, and span 0.25 eV, or 15% of r²SCAN+rVV10's value. RPBE, without dispersion, has the same sign as r²SCAN+rVV10.", "zero_point_term_to_add_eV": {"r²SCAN+rVV10": 0.03}}, {"quantity": "reaction energy", "definition": "The energy of the products apart less that of the reactants apart. It's negative where the step releases energy. The surface after was relaxed from this path's end, and may not be in its lowest form.", "eV": {"r²SCAN+rVV10": -0.04, "HSE06-D3(BJ)": -0.09, "rev-vdW-DF2": -0.06, "RPBE": 0.02, "ωB97M-V": -0.07}, "agreement": "The slab's 4 methods with dispersion agree on the sign, and span 0.05 eV.", "zero_point_term_to_add_eV": {"r²SCAN+rVV10": 0.0}}, {"quantity": "reaction energy before anything leaves", "definition": "The energy of the path's end less that of the reactants apart.", "eV": {"r²SCAN+rVV10": -1.97, "HSE06-D3(BJ)": -1.95, "rev-vdW-DF2": -1.63, "RPBE": -0.68, "ωB97M-V": -1.95}, "agreement": "The slab's 4 methods with dispersion agree on the sign, and span 0.34 eV, or 17% of r²SCAN+rVV10's value. RPBE, without dispersion, has the same sign as r²SCAN+rVV10.", "zero_point_term_to_add_eV": {"r²SCAN+rVV10": 0.04}}, {"quantity": "desorption energy of what leaves", "definition": "The energy of the products apart less that of the path's end. It includes the surface's relaxation afterwards, and no barrier to it was searched for.", "eV": {"r²SCAN+rVV10": 1.94, "HSE06-D3(BJ)": 1.86, "rev-vdW-DF2": 1.58, "RPBE": 0.71, "ωB97M-V": 1.88}, "agreement": "The slab's 4 methods with dispersion agree on the sign, and span 0.36 eV, or 19% of r²SCAN+rVV10's value. RPBE, without dispersion, has the same sign as r²SCAN+rVV10.", "zero_point_term_to_add_eV": {"r²SCAN+rVV10": -0.04}}], "rate_constants": {"about": "log₁₀ of rates in s⁻¹ over one saddle at one site, by harmonic transition-state theory. Each takes its method's energies, and r²SCAN+rVV10's quantum vibrations of the atoms that the zero-point terms cover, with those under 50 cm⁻¹ raised to that. The spread is that of the methods with dispersion. It isn't the whole error, since tunnelling, other paths, anharmonic motion and the other atoms' entropy are left out. None is given where a barrier is too low for the theory, or from a molecule that the method binds by under 3kT. They haven't been checked against measurements, and aren't rates of growth or etching.", "tables": [{"of": "From the path's start over the saddle. The molecule can desorb instead, so this doesn't rank gases by how readily they react. The products lie above this saddle, so the whole step can be far slower.", "rates": [{"celsius": 150, "log10_per_second": {"r²SCAN+rVV10": 10.6, "HSE06-D3(BJ)": 10.2, "rev-vdW-DF2": 10.3, "RPBE": 9.0, "ωB97M-V": 11.0}, "spread_in_decades": 0.8}, {"celsius": 250, "log10_per_second": {"r²SCAN+rVV10": 11.0, "HSE06-D3(BJ)": 10.6, "rev-vdW-DF2": 10.8, "RPBE": 9.7, "ωB97M-V": 11.3}, "spread_in_decades": 0.7}, {"celsius": 350, "log10_per_second": {"r²SCAN+rVV10": 11.2, "HSE06-D3(BJ)": 11.0, "rev-vdW-DF2": 11.1, "RPBE": 10.2, "ωB97M-V": 11.5}, "spread_in_decades": 0.5}]}, {"of": "Backwards from the path's end over the saddle. The molecule can desorb instead, so this doesn't rank gases by how readily they react.", "rates": [{"celsius": 150, "log10_per_second": {"r²SCAN+rVV10": 7.2, "HSE06-D3(BJ)": 7.3, "rev-vdW-DF2": 8.2, "RPBE": 8.9, "ωB97M-V": 7.6}, "spread_in_decades": 1.0}, {"celsius": 250, "log10_per_second": {"r²SCAN+rVV10": 8.3, "HSE06-D3(BJ)": 8.4, "rev-vdW-DF2": 9.1, "RPBE": 9.7, "ωB97M-V": 8.6}, "spread_in_decades": 0.8}, {"celsius": 350, "log10_per_second": {"r²SCAN+rVV10": 9.0, "HSE06-D3(BJ)": 9.1, "rev-vdW-DF2": 9.7, "RPBE": 10.2, "ωB97M-V": 9.3}, "spread_in_decades": 0.7}]}]}, "notes": ["The potential also found a route to the products apart with no saddle, whose top it puts at -0.1 eV, so the gas may be able to leave without crossing this one.", "The bond Al155–F153 is already made at the path's start, so the reagent is chemically bound there, and any barrier to that bond's forming is unknown."], "states": {"about": "All of these are r²SCAN+rVV10's, unless a key names another method. An atom's number is its place in the cell, and a bonded neighbour is any atom within about 1.3 times the sum of the covalent radii, which at a saddle can be a mere contact. Energies count from the surface before the step, with any arriving gas far away. An imaginary wavenumber is from DFT's curvature along a direction that the optimiser's model gave, so its size is a lower limit. Stiff vibrations are the harmonic ones above 1300 cm⁻¹, of the atoms around the reacting bonds alone. A slab's gap and edges are those of the whole thin slab at its k-points, surface states and underside included, so they aren't the material's own. Where a molecule has no bound empty level, its LUMO is a state of its box. The dipole is the whole cell's, and is positive where its positive end is on top. A bond is called parted once it's over a fifth longer than at first, so its atoms can still be bonded neighbours.", "in_order": [{"state": "the surface before the step", "is": "a minimum", "lengths_Å": {"F153–Al144": 1.63}, "bonded_neighbours_Å": {"Al144": "F153 1.63, F137 1.87, O130 1.75, O125 1.75", "F153": "Al144 1.63"}, "bader_charges_e": {"Al144": 2.6, "F153": -0.86}, "gap_eV": {"r²SCAN+rVV10": 6.53, "HSE06-D3(BJ)": 7.62}, "band_edges_from_the_vacuum_eV": {"r²SCAN+rVV10": {"highest_filled": -10.26, "lowest_empty": -3.73}, "HSE06-D3(BJ)": {"highest_filled": -11.18, "lowest_empty": -3.56}}, "dipole_e_Å": -0.01}, {"state": "the arriving gas", "is": "a molecule of AlCH₃Cl₂", "lengths_Å": {"Al155–Cl156": 2.09}, "stiff_vibrations_per_cm": [1441, 1443, 3030, 3098, 3125], "bonded_neighbours_Å": {"Al155": "C158 1.92, Cl157 2.09, Cl156 2.09", "Cl156": "Al155 2.09"}, "bader_charges_e": {"Al155": 2.39, "Cl156": -0.83}, "homo_lumo_gap_eV": {"r²SCAN+rVV10": 6.51, "HSE06-D3(BJ)": 7.2}}, {"state": "the path's start", "is": "a minimum", "energy_eV": -1.67, "lengths_Å": {"Cl156–Al144": 2.23, "Al155–F153": 1.8, "Al155–Cl156": 2.38, "F153–Al144": 1.82}, "stiff_vibrations_per_cm": [1436, 1441, 3025, 3104, 3114], "bonded_neighbours_Å": {"Al144": "O130 1.76, O125 1.76, F153 1.82, F137 2.11, Cl156 2.23", "F153": "Al155 1.80, Al144 1.82", "Al155": "F153 1.80, C158 1.91, Cl157 2.08, Cl156 2.38", "Cl156": "Al144 2.23, Al155 2.38"}, "bader_charges_e": {"Al144": 2.59, "F153": -0.92, "Al155": 2.44, "Cl156": -0.82, "sum over the atoms from the gas": 0.09}, "gap_eV": {"r²SCAN+rVV10": 5.15, "HSE06-D3(BJ)": 5.98}, "dipole_e_Å": 0.53}, {"state": "the saddle", "is": "a saddle", "energy_eV": -1.5, "lengths_Å": {"Cl156–Al144": 2.15, "Al155–F153": 1.74, "Al155–Cl156": 2.96, "F153–Al144": 1.85}, "angles_deg": {"Al155–Cl156–Al144": 77, "F153–Al144–Cl156": 87, "Cl156–Al155–F153": 66, "Al144–F153–Al155": 129}, "imaginary_wavenumber_per_cm": 109, "stiff_vibrations_per_cm": [1439, 1442, 3031, 3105, 3135], "bonded_neighbours_Å": {"Al144": "O130 1.76, O125 1.77, F153 1.85, F137 2.17, Cl156 2.15", "F153": "Al155 1.74, Al144 1.85", "Al155": "F153 1.74, C158 1.91, Cl157 2.06", "Cl156": "Al144 2.15"}, "bader_charges_e": {"Al144": 2.58, "F153": -0.93, "Al155": 2.44, "Cl156": -0.81}, "gap_eV": {"r²SCAN+rVV10": 5.48, "HSE06-D3(BJ)": 6.32}, "dipole_e_Å": 0.67}, {"state": "the path's end", "is": "a minimum", "energy_eV": -1.97, "lengths_Å": {"Cl156–Al144": 2.1, "Al155–F153": 1.78, "Al155–Cl156": 4.06, "F153–Al144": 1.82}, "stiff_vibrations_per_cm": [1435, 1443, 3030, 3104, 3117], "bonded_neighbours_Å": {"Al144": "O130 1.78, O125 1.78, F153 1.82, F137 2.42, Cl156 2.10", "F153": "Al155 1.78, Al144 1.82", "Al155": "F153 1.78, F151 1.88, C158 1.91, Cl157 2.08", "Cl156": "Al144 2.10"}, "bader_charges_e": {"Al144": 2.57, "F153": -0.93, "Al155": 2.48, "Cl156": -0.81}, "gap_eV": {"r²SCAN+rVV10": 5.26, "HSE06-D3(BJ)": 6.11}, "dipole_e_Å": 0.55, "other_bonds_since_the_reactants": "F151–Al155 formed, and F137–Al144 parted"}, {"state": "the surface after the step", "is": "a minimum", "lengths_Å": {"Cl156–Al144": 2.06}, "bonded_neighbours_Å": {"Al144": "O130 1.75, O125 1.76, F137 1.88, Cl156 2.06", "Cl156": "Al144 2.06"}, "bader_charges_e": {"Al144": 2.56, "Cl156": -0.81}, "gap_eV": {"r²SCAN+rVV10": 5.87, "HSE06-D3(BJ)": 6.73}, "band_edges_from_the_vacuum_eV": {"r²SCAN+rVV10": {"highest_filled": -9.49, "lowest_empty": -3.61}, "HSE06-D3(BJ)": {"highest_filled": -10.17, "lowest_empty": -3.43}}, "dipole_e_Å": 0.08}, {"state": "the leaving gas", "is": "a molecule of AlCH₃ClF", "lengths_Å": {"Al155–F153": 1.64}, "stiff_vibrations_per_cm": [1443, 1444, 3032, 3099, 3122], "bonded_neighbours_Å": {"F153": "Al155 1.64", "Al155": "F153 1.64, C158 1.92, Cl157 2.09"}, "bader_charges_e": {"F153": -0.89, "Al155": 2.44}, "homo_lumo_gap_eV": {"r²SCAN+rVV10": 6.89, "HSE06-D3(BJ)": 7.41}}]}, "structures": {"about": "Positions in Å of the reacting groups and the atoms that hold them, with the vacuum along +z. The minima and saddles are r²SCAN+rVV10's. The slab is periodic in its plane, so two bonded atoms may be printed a cell apart.", "the path's start": "O125 6.86 0.43 14.75; O130 4.06 -0.02 14.76; F137 5.07 2.57 14.71; Al144 5.38 0.71 15.65; F151 6.24 -3.51 17.12; F153 5.57 -0.62 16.88; Al155 5.49 -0.06 18.58; Cl156 5.11 2.00 17.45; Cl157 7.43 0.07 19.30; C158 3.91 -0.63 19.50; H159 3.98 -1.69 19.75; H160 3.78 -0.09 20.44; H161 3.01 -0.49 18.90", "the saddle": "O125 6.86 0.42 14.75; O130 4.06 -0.02 14.75; F137 5.07 2.59 14.73; Al144 5.38 0.67 15.69; F151 6.16 -3.37 17.10; F153 5.53 -0.87 16.70; Al155 5.67 -1.04 18.43; Cl156 5.24 1.74 17.54; Cl157 7.64 -0.87 19.04; C158 4.11 -1.49 19.43; H159 4.13 -2.55 19.70; H160 4.07 -0.92 20.35; H161 3.19 -1.31 18.87", "the path's end": "O125 6.85 0.39 14.78; O130 4.08 -0.05 14.78; F137 5.08 2.66 14.65; Al144 5.40 0.56 15.81; F151 6.12 -3.42 17.07; F153 5.53 -0.91 16.87; Al155 5.84 -1.99 18.26; Cl156 5.21 1.93 17.39; Cl157 7.77 -1.59 18.92; C158 4.28 -2.36 19.30; H159 4.53 -2.98 20.16; H160 3.85 -1.43 19.68; H161 3.50 -2.86 18.73"}, "run_times": ["search for a molecule's low forms with the learned potential OrbMol-v2, 2 runs (7 atoms): 12 to 16 s each on 8 vCPUs (AMD EPYC).", "search for the step's paths with the learned potential PET-MAD and D3(BJ) (161 atoms): 11,120 s on 16 vCPUs (AMD EPYC).", "r²SCAN+rVV10 relaxation, with the learned potential PET-MAD choosing the steps, 14 runs (154 to 161 atoms): 97 to 509 s each on 16 vCPUs (AMD EPYC, Intel Xeon, Intel Xeon 6975P-C).", "r²SCAN+rVV10 single point, with a search for lower electronic states, 19 runs (154 to 161 atoms): 57 to 199 s each on 16 vCPUs (AMD EPYC, AMD EPYC 9755, Intel Xeon, Intel Xeon 6975P-C).", "r²SCAN+rVV10 relaxation of a molecule in the DFT code, with the learned potential PET-MAD choosing the steps, 3 runs (7 atoms): 19 to 35 s each on 8 vCPUs (AMD EPYC).", "r²SCAN+rVV10 single point of a molecule in the DFT code, with a search for lower electronic states, 5 runs (7 atoms): 25 to 82 s each on 8 vCPUs (AMD EPYC, AMD EPYC 9755).", "r²SCAN+rVV10 search for saddles and their ends in the DFT code, with the learned potential PET-MAD choosing the steps (161 atoms): 7,599 s on 16 vCPUs (Intel Xeon).", "rev-vdW-DF2 single point of a molecule in the DFT code, with a search for lower electronic states, 4 runs (7 atoms): 22 to 67 s each on 8 vCPUs (AMD EPYC).", "RPBE single point of a molecule in the DFT code, with a search for lower electronic states, 4 runs (7 atoms): 15 to 33 s each on 8 vCPUs (AMD EPYC).", "HSE06-D3(BJ) single point of a molecule in the DFT code, with a search for lower electronic states, 4 runs (7 atoms): 30 to 98 s each on 8 vCPUs (AMD EPYC, Intel Xeon).", "ωB97M-V single point of a molecule in the DFT code, with a search for lower electronic states, 2 runs (7 atoms): 51 to 99 s each on 8 vCPUs (AMD EPYC, AMD EPYC 9755).", "rev-vdW-DF2 single point, with a search for lower electronic states, 4 runs (154 to 161 atoms): 49 to 64 s each on 16 vCPUs (AMD EPYC, Intel Xeon).", "RPBE single point, with a search for lower electronic states, 4 runs (154 to 161 atoms): 25 to 91 s each on 16 vCPUs (AMD EPYC, Intel Xeon).", "HSE06-D3(BJ) single point, with a search for lower electronic states, 3 runs (154 atoms): 13 to 18 s each on one H200.", "ωB97M-V single point, with a search for lower electronic states, 3 runs (154 atoms): 22 to 31 s each on one H200.", "rev-vdW-DF2 single points on 4 structures in the DFT code, with a search for lower electronic states, 2 runs (161 atoms): 343 to 381 s each on 16 vCPUs (AMD EPYC 9755).", "RPBE single points on 4 structures in the DFT code, with a search for lower electronic states, 2 runs (161 atoms): 235 to 338 s each on 16 vCPUs (AMD EPYC 9755, Intel Xeon).", "HSE06-D3(BJ) single points on 4 structures in the DFT code, with a search for lower electronic states, 2 runs (161 atoms): 90 to 114 s each on one H100.", "ωB97M-V single points on 4 structures in the DFT code, with a search for lower electronic states, 2 runs (161 atoms): 113 to 149 s each on one H100.", "r²SCAN+rVV10 force constants by finite differences in the DFT code, 9 runs (154 to 161 atoms): 257 to 1,845 s each on 16 vCPUs (AMD EPYC, AMD EPYC 9755, Intel Xeon, Intel Xeon 6975P-C, Intel Xeon Platinum 8375C).", "r²SCAN+rVV10 force constants by finite differences in the DFT code, 2 runs (7 atoms): 154 to 228 s each on 8 vCPUs (AMD EPYC).", "search for bound states with the learned potential PET-MAD and D3(BJ), 2 runs (161 atoms): 438 to 491 s each on 16 vCPUs (AMD EPYC).", "HSE06-D3(BJ) single point, with a search for lower electronic states (161 atoms): 16 s on one H100.", "ωB97M-V single point, with a search for lower electronic states (161 atoms): 41 s on one H100.", "r²SCAN+rVV10 search for a saddle and its ends in the DFT code, with the learned potential PET-MAD choosing the steps (161 atoms): 423 s on 16 vCPUs (AMD EPYC).", "search for low forms with the learned potential PET-MAD and D3(BJ) (154 atoms): 2,393 s on 16 vCPUs (AMD EPYC).", "r²SCAN+rVV10 relaxation of a molecule in the DFT code, with the learned potential OrbMol-v2 choosing the steps, 2 runs (7 atoms): 20 to 31 s each on 16 vCPUs (AMD EPYC).", "a run of the DFT code that needed more memory, 2 runs (7 atoms): 47 to 75 s each on 8 vCPUs (AMD EPYC).", "ωB97M-V single point of a molecule in the DFT code, with a search for lower electronic states, 2 runs (7 atoms): 16 to 18 s each on one H200."]}